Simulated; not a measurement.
{"formula": "Cu5Zn4Te3O18", "space_group": "C2/c", "property": "magnetic ground state among collinear orders", "method": {"name": "r²SCAN", "program": "dft", "known_error": "On insulators without a U in our tests, it told rightly whether a magnet has a net moment or is an antiferromagnet in 124 of 135, missed measured ordered moments by 0.4 μB on average, and gave an order to 9 of 22 that really have none. Its competing phases and elements may have used any of our builds. Put on one zero, their energies agreed within 0.13 meV per atom in nine of ten, but about one magnetic run in fifty ended in another state."}, "notes": ["The moments are spins alone, and a site's is that within a sphere whose radius is about 0.4 of its atom's shortest bond.", "A label such as Cu1 counts that element's sites, in the structure's order.", "The values with spin–orbit coupling rest on a further run, with no atom moved and the spins started along c. All the others leave it out."], "caution": "Some of these results are doubtful; see the notes after them.", "values": {"magnetic_order": "antiferromagnetic", "kind_of_order_is_decided_in_this_method": false, "net_moment_μB_per_formula_unit": 0.0, "site_moments_μB": {"Cu1": [0.69, -0.69], "Cu2": [0.67, -0.67], "Cu3": [0.66, -0.66], "O1": [0.08, -0.08], "O2": [0.06, -0.06], "O3": [0.1, -0.1], "O5": [0.05, -0.05], "O6": [0.08, -0.08], "O7": [0.14, -0.14]}, "with_spin_orbit": {"sizes_of_spin_moments_μB": {"Cu": 0.67}}, "without_it_on_the_same_k_points": {"sizes_of_spin_moments_μB": {"Cu": 0.67}}, "list_of_orders": [{"order": "the ground state's order (spins opposed in all of the Cu3–Cu3 pairs at 3.04 Å, all of the Cu2–Cu3 pairs at 3.17 Å, none at 3.20 Å and all of the Cu1–Cu3 pairs at 3.57 Å)", "energy_meV_per_magnetic_atom": -2.7}, {"order": "spins opposed in all of the Cu3–Cu3 pairs at 3.04 Å, all of the Cu2–Cu3 pairs at 3.17 Å, none at 3.20 Å and none of the Cu1–Cu3 pairs at 3.57 Å", "energy_meV_per_magnetic_atom": -2.2}, {"order": "spins opposed in all of the Cu3–Cu3 pairs at 3.04 Å, 3/4 of the Cu2–Cu3 pairs at 3.17 Å, 1/4 at 3.20 Å and all of the Cu1–Cu3 pairs at 3.57 Å", "energy_meV_per_magnetic_atom": -1.9}, {"order": "parallel spins", "energy_meV_per_magnetic_atom": 0}]}, "structure": {"cell": {"a": 14.851, "b": 8.805, "c": 10.348, "beta": 96.44}, "sites": [["Cu", "4e", 0, 0.1672, 0.25], ["Cu", "8f", 0.1511, 0.1664, 0.7642], ["Cu", "8f", 0.1641, 0.3054, 0.0518], ["Zn", "8f", 0.0188, 0.343, 0.5355], ["Zn", "8f", 0.2024, 0.1362, 0.419], ["Te", "4a", 0, 0, 0], ["Te", "8f", 0.1573, 0.4907, 0.2995], ["O", "8f", 0.0714, 0.1532, 0.4198], ["O", "8f", 0.0709, 0.1717, 0.9498], ["O", "8f", 0.0752, 0.011, 0.6625], ["O", "8f", 0.0739, 0.4942, 0.4268], ["O", "8f", 0.0976, 0.3298, 0.1989], ["O", "8f", 0.0984, 0.35, 0.6945], ["O", "8f", 0.2175, 0.3327, 0.8864], ["O", "8f", 0.2364, 0.3508, 0.4005], ["O", "8f", 0.2482, 0.4705, 0.1691]], "relaxed_in": "r²SCAN", "starting_structure": "a calculated one from the Materials Project"}, "ground_state": {"method": "r²SCAN", "program": "dft", "energy_above_hull_meV_per_atom": 31}, "notes_on_the_results": {"notes": ["By their coarse meshes of k-points, the list's energies can be several meV off.", "The magnetic order is undecided, since the lowest states are too close to rank with confidence. One of them has a net moment of 1.0 μB per formula unit, and the values are for another. Spins are opposed in all of the Cu3–Cu3 pairs at 3.04 Å and in all of the Cu2–Cu3 pairs at 3.17 Å. The spins form alternating (001) layers, 1.1 to 2.0 Å apart.", "This is the lowest state found from 78 collinear starts. The list's distances and energies, per Cu, are from rougher runs with fewer k-points, on the structure relaxed from parallel spins. With the full k-points, and relaxed only where that promised a gain, this state lies 2.7 meV per Cu below parallel spins. Relaxing this order promised next to no gain, so its structure is the one to which the parallel start relaxed. The list leaves out further states, from −1.7 up.", "Without a U, the gap in r²SCAN of a compound with moments on an open d shell can be several times too narrow."]}}